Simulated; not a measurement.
{"subject": "Segregation of Ta in place of Al to the Σ3 (112)[1-10] symmetric tilt boundary of RuAl (CsCl type)", "series": ["Guests in place of Al at the Σ3 (112)[1-10] symmetric tilt boundary of RuAl (CsCl type), in which the guest changes", "Ta in place of Al at the grain boundaries of RuAl (CsCl type), in which the boundary changes"], "method": "Plane-wave PAW r²SCAN, at a cutoff of 450 eV, with no spin–orbit coupling, zero-point energy or entropy. The periodic cell has 176 sites and one guest for every 0.87 nm² of the boundary, 9.9 Å from its images. Its size is fixed, and its second boundary, whose atoms are held, is 13.5 Å away. The learned potential PET-MAD proposed forms at the boundary from 30 starts. r²SCAN relaxed 3 of those forms, mostly the likeliest to be lowest. The perfect crystal, in a cell of 128 sites, was searched likewise. Throughout, the perfect crystal included, the guest replaces one Al atom. It may prefer another sort of site, which isn't compared here. A guest beside a vacancy wasn't tried, and a large one may lie lower there. Relaxations ran to 0.015 eV/Å, looser than the program's default, on 4 k-points with a Gaussian smearing of 0.25 eV. Each energy is a single point on 24 k-points, at a smearing of 0.15 eV, with a search for lower electronic states, extrapolated to no smearing. In those the program solves a few k-points and interpolates to the rest, which isn't its default, and the search's trials take a coarser mesh. The other cells' meshes are about as dense. The other methods are such single points on r²SCAN's lowest structures, scaled to their own volume of RuAl: PBEsol (360 eV, lengths × 0.9975) and RPBE (360 eV, lengths × 1.0131). Neighbours are an element's atoms up to 1.25 times as far as its nearest. A segregation energy is a form's energy less that of the guest's lowest form in the perfect crystal, so a negative one means that the boundary binds it. Whether the guest would dissolve or precipitate isn't tested.", "known_errors": "In our tests on 6 cases in conducting compounds, twice the area moved the lowest segregation energy by 0.03 eV on average (3% of the mean size, and at most 0.05 eV), and the change in the work of separation by 0.02 eV on average (2% of the mean size, and at most 0.03 eV). Harder searches on other potentials found a form over 0.05 eV lower, in the bulk or at the boundary, in 1 of 20 random cases, and on the faces in 1 of 20. The wider cells were of NiAl, RuAl and TiN, the searches were in those, ZrN and TaN, and neither had a silicide or an antisite.", "lab_check": "Too few measurements could be compared to pass or fail our segregation energies in conducting compounds. Against the only one, a loosely measured free energy in NiAl, r²SCAN bound the guest too strongly, by 438% of the measured size.", "clean_boundary": {"method": "r²SCAN", "crystal": "CsCl type", "sigma": 3, "disorientation_deg": 60.0, "energy_J_m2": 0.633, "excess_volume_A": 0.14, "work_of_separation_J_m2": 4.86, "roomiest_hole_radius_A": 1.87, "roomiest_hole_radius_in_the_bulk_A": 1.67, "repeat_in_coincidence_cells": 1, "found_by": "A search of 1,492 trials on interatomic potentials, ranked by the learned PET-MAD, varied the grains' slide, the boundary's number of atoms and its repeat, at the crystal's composition. r²SCAN relaxed the lowest candidates, and this is the lowest of those that ended soundly, or the simplest that ties with it."}, "doubts": ["Some of these results are doubtful; see the notes after them."], "in_the_perfect_crystal": [{"form": "in place of Al", "r²SCAN": {"site_without_the_guest": {"neighbours": "8 Ru at a mean 2.58 Å and 6 Al at a mean 2.98 Å", "Voronoi_volume_A3": 13.3}, "guest_to_neighbours_A": {"Ru": [2.62, 2.62, 2.62, 2.62, 2.62, 2.62, 2.62, 2.62], "Al": [2.99, 2.99, 3.0, 3.0, 3.0, 3.0]}, "guest_Voronoi_volume_A3": 13.8, "largest_move_of_the_host_A": 0.04, "guest_Bader_charge_e": 1.43}}], "at_the_boundary": [{"form": "in place of Al, on the plane (the roomiest site)", "such_places_per_nm2": 4.59, "r²SCAN": {"site_without_the_guest": {"neighbours": "8 Ru at a mean 2.61 Å and 6 Al at a mean 3.04 Å", "Voronoi_volume_A3": 13.8}, "guest_to_neighbours_A": {"Ru": [2.59, 2.59, 2.64, 2.64, 2.66, 2.66, 2.66, 2.66], "Al": [3.02, 3.02, 3.02, 3.02, 3.09, 3.09]}, "guest_Voronoi_volume_A3": 14.2, "largest_move_of_the_host_A": 0.07, "guest_Bader_charge_e": 1.38, "segregation_energy_eV": -0.13}}, {"form": "in place of Al, 2.5 Å from the plane (the tightest site)", "such_places_per_nm2": 9.18, "r²SCAN": {"site_without_the_guest": {"neighbours": "8 Ru at a mean 2.59 Å and 6 Al at a mean 3.00 Å", "Voronoi_volume_A3": 13.4}, "guest_to_neighbours_A": {"Ru": [2.6, 2.61, 2.62, 2.62, 2.63, 2.64, 2.64, 2.68], "Al": [2.98, 2.98, 2.98, 3.0, 3.01, 3.08]}, "guest_Voronoi_volume_A3": 13.9, "largest_move_of_the_host_A": 0.05, "guest_Bader_charge_e": 1.41, "segregation_energy_eV": 0.1}}, {"form": "in place of Al, 1.4 Å from the plane", "such_places_per_nm2": 9.18, "r²SCAN": {"site_without_the_guest": {"neighbours": "7 Ru at a mean 2.59 Å and 6 Al at a mean 2.92 Å", "Voronoi_volume_A3": 13.7}, "guest_to_neighbours_A": {"Ru": [2.57, 2.6, 2.6, 2.61, 2.62, 2.68, 2.69], "Al": [2.77, 2.97, 2.98, 2.98, 2.99, 2.99]}, "guest_Voronoi_volume_A3": 14.2, "largest_move_of_the_host_A": 0.09, "guest_Bader_charge_e": 1.28, "segregation_energy_eV": 0.32}}], "lowest_form": {"segregation_energy_eV": {"r²SCAN": -0.13, "PBEsol": -0.2, "RPBE": -0.15}, "agreement": "The methods agree on the sign. In r²SCAN, PBEsol and RPBE the boundary binds the guest. They span 0.07 eV, or 35% of the largest."}, "cohesion": {"method": "The cell is parted at the weakest cut that was found for the clean boundary (others may be as weak) by 13 Å of vacuum, with a dipole correction, and relaxed. The change in the work of separation is the guest's energy on the faces less that in its lowest form at the boundary (Rice and Wang's measure), so a positive one strengthens it and a negative one embrittles it. This is ideal brittle parting, with no plasticity, and it matters only as far as the guest gathers there. r²SCAN relaxed 3 of the potential's forms on the faces.", "lab_check": "Too few measurements could be compared to pass or fail our changes to cohesion in conducting compounds. r²SCAN had the right sign for 0 of 2 guests that mechanical tests find to strengthen NiAl's boundaries, or for 2 of 2 with the guest left where the cut finds it. No other compound was checked.", "doubts": ["Some of these results are doubtful; see the notes after them."], "with_the_guest_in_its_lowest_form_on_or_just_under_either_face": {"form": "in place of Al, 2.3 Å beneath the outermost plane of a face that ends in Al and Ru", "r²SCAN": {"site_without_the_guest": {"neighbours": "8 Ru at a mean 2.58 Å and 6 Al at a mean 2.99 Å", "Voronoi_volume_A3": 13.2}, "guest_to_neighbours_A": {"Ru": [2.55, 2.62, 2.62, 2.62, 2.63, 2.64, 2.66, 2.66], "Al": [2.95, 2.98, 2.98, 2.99, 3.0, 3.01]}, "guest_Voronoi_volume_A3": 13.8, "largest_move_of_the_host_A": 0.15, "guest_Bader_charge_e": 1.44, "change_in_work_function_eV": -0.02, "segregation_energy_eV": 0.0}, "change_in_work_of_separation_eV_per_guest": {"r²SCAN": 0.13, "PBEsol": 0.19, "RPBE": 0.13}, "at_this_coverage": {"r²SCAN": {"J_m2": 0.02, "percent_of_the_clean_work": 0.5}}, "agreement": "The methods agree on the sign. In r²SCAN, PBEsol and RPBE it raises the work of separation of the boundary. They span 0.06 eV, or 32% of the largest."}, "with_the_guest_left_where_that_cut_finds_it": {"form": "in place of Al, in the outermost plane of a face that ends in Al and Ru", "r²SCAN": {"site_without_the_guest": {"neighbours": "5 Ru at a mean 2.56 Å and 3 Al at a mean 2.91 Å"}, "guest_to_neighbours_A": {"Ru": [2.47, 2.54, 2.55, 2.55, 2.6], "Al": [2.94, 2.94, 2.97]}, "largest_move_of_the_host_A": 0.1, "guest_Bader_charge_e": 1.04, "change_in_work_function_eV": -0.12, "segregation_energy_eV": 0.76}, "change_in_work_of_separation_eV_per_guest": {"r²SCAN": 0.89, "PBEsol": 0.81, "RPBE": 0.74}, "at_this_coverage": {"r²SCAN": {"J_m2": 0.16, "percent_of_the_clean_work": 3.4}}, "agreement": "The methods agree on the sign. In r²SCAN, PBEsol and RPBE it raises the work of this parting, which isn't the easiest. They span 0.15 eV, or 17% of the largest."}, "notes_on_the_results": {"doubts": ["In r²SCAN, on the faces, the cell without the guest is magnetic, which may be an artefact."]}}, "structure": {"about": "The lowest form at the boundary, relaxed in r²SCAN, in Å, from the guest outwards. The boundary is normal to z.", "cell": [[8.437, 5.167, 0.0], [-8.437, 5.167, 0.0], [0.0, 0.0, 27.069]], "atoms": "Ta 0.00 0.00 0.00; Ru 0.00 -2.59 0.00; Ru 0.00 2.59 0.00; Ru 0.00 -0.81 2.52; Ru 0.00 -0.82 -2.52; Ru 2.12 0.95 1.30; Ru 2.12 0.94 -1.30; Ru -2.13 0.94 -1.30; Ru -2.13 0.94 1.30; Al 2.12 -1.66 1.37; Al 2.12 -1.67 -1.37; Al -2.12 -1.66 1.37; Al -2.12 -1.67 -1.36; Al 0.00 1.78 -2.52; Al 0.00 1.79 2.52; Al 4.21 -0.05 0.00; Al -4.21 -0.05 0.00; Al 0.00 -3.39 2.53; Al 0.00 -3.39 -2.53; Al 2.11 0.03 -3.76; Al -2.11 0.03 -3.76; Al -2.11 0.03 3.76; Al 2.11 0.03 3.76; Al -2.12 3.51 -1.36; Al 2.12 3.51 -1.36; Al -2.12 3.51 1.36; Al 2.12 3.51 1.37; Ru 4.20 2.54 0.00; Ru -4.21 2.54 0.00; Ru -4.22 -0.77 2.46; Ru -4.22 -0.77 -2.46; Ru 4.22 -0.77 -2.46; Ru 4.22 -0.77 2.46; Ru 2.10 -2.54 3.75; Ru 2.10 -2.55 -3.75; Ru -2.10 -2.54 3.75; Ru -2.10 -2.55 -3.75; Ru 0.00 4.38 -2.46; Ru 0.00 0.91 -4.94; Ru 0.00 4.38 2.46; Ru 0.00 0.91 4.94; Ru -2.11 2.62 -3.74; Ru 2.11 2.62 -3.74; Ru 2.11 2.62 3.74; Ru -2.11 2.62 3.74; Al 0.00 5.15 0.00; Al 0.00 -1.68 -4.97; Al 0.00 -1.68 4.97; Al -4.23 1.82 -2.53; Al 4.23 1.82 -2.53; Al 4.23 1.82 2.53; Al -4.23 1.82 2.53; Al 0.00 3.50 -4.93; Al 0.00 3.50 4.93; Ru 6.32 0.94 1.26; Ru 6.32 0.94 -1.26; Ru -6.32 0.94 -1.26; Ru -6.33 0.95 1.26; Ru 0.00 -4.26 4.94; Ru 0.00 -4.26 -4.94; Ru 4.22 0.91 -4.94; Ru -4.22 0.91 -4.94; Ru -4.22 0.91 4.94; Ru 4.22 0.91 4.94; Ru 2.11 -0.83 -6.18; Ru 2.11 -0.83 6.18; Ru -2.11 -0.83 -6.18; Ru -2.12 -0.83 6.18; Al 4.22 -1.67 4.93; Al -4.22 -1.67 -4.92; Al 4.22 -1.67 -4.92; Al -4.22 -1.67 4.93; Al 2.11 1.75 -6.17; Al -2.11 1.75 -6.18; Al 2.11 1.75 6.18; Al -2.11 1.75 6.18; Al -6.33 0.03 3.75; Al -6.33 0.03 -3.75; Al 6.33 0.03 -3.75; Al 6.33 0.03 3.75; Al 2.11 -3.42 -6.18; Al -2.11 -3.42 -6.18; Al -2.11 -3.42 6.18; Al 2.11 -3.42 6.18; Al 0.00 0.05 -7.37; Al 0.00 0.06 7.37; Ru 0.00 -2.53 -7.38; Ru 0.00 -2.53 7.38; Ru 0.00 2.64 -7.37; Ru 0.00 2.64 7.37; Al 4.22 0.06 -7.37; Al 4.22 0.06 7.37; Al -4.22 0.06 -7.37; Al -4.22 0.06 7.37; Ru 4.22 -2.53 -7.37; Ru -4.22 -2.53 -7.37; Ru -4.22 -2.53 7.37; Ru 4.22 -2.53 7.37; Ru 6.33 -0.83 6.18; Ru 6.33 -0.83 -6.17; Ru -6.33 -0.83 -6.17; Ru -6.33 -0.83 6.18; Ru 2.11 0.90 -8.61; Ru -2.11 0.90 -8.61; Ru 2.11 0.90 8.61; Ru -2.11 0.90 8.61; Al 0.00 -5.11 -7.37; Al 0.00 -5.11 7.37; Al 2.11 -1.70 -8.62; Al -2.11 -1.70 -8.62; Al 2.11 -1.70 8.62; Al -2.11 -1.70 8.62; Al 2.11 3.47 -8.62; Al -2.11 3.47 -8.62; Al -2.11 3.47 8.62; Al 2.11 3.47 8.62; Ru 0.00 -0.81 -9.80; Ru 0.00 -0.81 9.80; Al 0.00 1.78 -9.79; Al 0.00 1.78 9.79; Al 0.00 -3.39 -9.80; Al 0.00 -3.39 9.80; Ru 4.22 -0.81 -9.80; Ru -4.22 -0.81 -9.80; Ru 4.22 -0.81 9.80; Ru -4.22 -0.81 9.80; Ru 6.33 0.90 -8.61; Ru 0.00 4.35 -9.80; Ru 6.33 0.89 8.61; Ru -6.33 0.90 -8.61; Ru 0.00 4.35 9.80; Ru -6.33 0.90 8.61; Al 4.22 1.78 -9.79; Al 4.22 1.78 9.79; Al -4.22 1.78 -9.79; Al -4.22 1.78 9.79; Al 2.11 0.00 -11.02; Al -2.11 0.00 -11.02; Al 2.11 0.00 11.02; Al -2.11 0.00 11.02; Ru 2.11 2.58 -11.08; Ru -2.11 2.58 -11.08; Ru 2.11 -2.59 -11.08; Ru -2.11 -2.59 -11.08; Ru 2.11 2.58 11.08; Ru -2.11 2.58 11.08; Ru 2.11 -2.59 11.08; Ru -2.11 -2.59 11.08; Al 0.00 -1.69 -12.17; Al 0.00 -1.69 12.17; Ru 0.00 0.87 -12.28; Ru 0.00 0.87 12.28; Al 0.00 3.47 -12.17; Al 0.00 3.47 12.17; Al 6.33 0.00 -11.02; Al -6.33 0.00 -11.02; Al 6.33 0.00 11.02; Al -6.33 0.00 11.02; Al 4.22 -1.69 -12.17; Al -4.22 -1.69 -12.17; Al 4.22 -1.69 12.17; Al -4.22 -1.69 12.17; Ru 0.00 -4.30 -12.28; Ru 0.00 -4.30 12.28; Ru 4.22 0.87 -12.28; Ru -4.22 0.87 -12.28; Ru 4.22 0.87 12.28; Ru -4.22 0.87 12.28; Ru 2.11 -0.75 -13.53; Ru -2.11 -0.75 -13.53; Al 2.11 1.85 -13.53; Al -2.11 1.85 -13.53; Al 2.11 -3.31 -13.53; Al -2.11 -3.31 -13.53; Ru 6.33 -0.75 -13.53; Ru -6.33 -0.75 -13.53"}, "notes_on_the_results": {"doubts": ["In r²SCAN, at the boundary, the cell without the guest is magnetic, which may be an artefact."]}, "run_times": ["relaxations with the learned potential PET-MAD, which propose the guest's sites, 3 runs (128 to 176 atoms): 51 to 266 s each on 16 vCPUs (AMD EPYC).", "r²SCAN relaxation, 7 runs (128 to 176 atoms): 93 to 286 s each on 8 vCPUs (AMD EPYC).", "r²SCAN single point, with a search for lower electronic states, in the DFT code (128 atoms): 162 s on 16 vCPUs (AMD EPYC).", "r²SCAN single point, with a search for lower electronic states, in the DFT code, 2 runs (128 to 176 atoms): 42 to 120 s each on one H100.", "PBEsol stresses of the perfect crystal, for its lattice, in the DFT code (2 atoms): 5 s on 16 vCPUs (AMD EPYC).", "PBEsol single point, with a search for lower electronic states, in the DFT code (128 atoms): 20 s on one H100.", "PBEsol single point, with a search for lower electronic states, in the DFT code, 6 runs (128 to 176 atoms): 17 to 42 s each on one H200.", "RPBE stresses of the perfect crystal, for its lattice, in the DFT code (2 atoms): 5 s on 16 vCPUs (AMD EPYC).", "RPBE single point, with a search for lower electronic states, in the DFT code, 4 runs (128 to 176 atoms): 24 to 67 s each on one H200.", "RPBE single point, with a search for lower electronic states, in the DFT code, 3 runs (128 to 176 atoms): 21 to 40 s each on one H100.", "r²SCAN single point, with a search for lower electronic states, in the DFT code, 6 runs (176 atoms): 75 to 121 s each on one H200.", "r²SCAN relaxation, 4 runs (176 atoms): 25 to 52 s each on one H200.", "r²SCAN relaxation (176 atoms): 1,315 s on 16 vCPUs (AMD EPYC)."]}